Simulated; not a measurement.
{"formula": "Zr5Co2Ge", "space_group": "I4/mcm", "property": "relaxed structure and formation energy", "method": {"name": "r²SCAN", "program": "dft", "known_error": "On magnetic metals in our tests, it missed measured formation enthalpies by 0.08 eV per atom and volumes by 2% on average. Its competing phases and elements may have used any of our builds. Put on one zero, their energies agreed within 0.13 meV per atom in nine of ten, but about one magnetic run in fifty ended in another state."}, "notes": ["A learned potential took the relaxation's first steps, and DFT finished it. No distortion of lower symmetry was looked for, except any that an order of spins or orbitals brings, so the crystal may be unstable against one.", "The hull is built from a list of measured and predicted phases of these elements, in the same method. Most of those were relaxed by a learned potential and then loosely by DFT, which in a few left the potential's cell as it was.", "In our tests the cohesive energies of 22 transition metals missed by 0.4 eV per atom on average, and a compound carries its elements' errors in proportion.", "The states at the Fermi level are averaged over about 0.1 eV.", "A label such as Zr1 counts that element's sites, in the structure's order.", "The formation energy is relative to ω-Zr (lower in r²SCAN than its usual form), ferromagnetic fcc Co (lower in r²SCAN than its usual form) and diamond Ge.", "Our list of phases has no other structure of this formula, so none was compared.", "r²SCAN puts the magnetic metals Cr, Fe and Co too low in energy beside many of their compounds, so one that has been made can seem unstable, most of all where that element is among its competing phases. In our tests, the formation energies of CoSb, Co₂P, Zr₂Co, HfCo₂, FeGe, FeSi and Cr₃Si lay about 0.1 to 0.2 eV per atom above measured ones, but those of Pt's alloys with Cr or Fe (CrPt₃, FePt, FePt₃ and Fe₃Pt) lay about as far below."], "caution": "Some of these results are doubtful; see the notes after them.", "structure": {"cell": {"a": 6.65, "c": 13.504}, "sites": [["Zr", "4c", 0, 0, 0], ["Zr", "16l", 0.1605, 0.6605, 0.1459], ["Co", "8h", 0.3654, 0.8654, 0], ["Ge", "4a", 0, 0, 0.25]], "relaxed_in": "r²SCAN", "before_relaxation": {"source": "a calculated one from the Alexandria database", "space_group": "I4/mcm", "cell": {"a": 6.674, "c": 13.517}, "sites": [["Zr", "4c", 0, 0, 0], ["Zr", "16l", 0.1608, 0.6608, 0.1472], ["Co", "8h", 0.3681, 0.8681, 0], ["Ge", "4a", 0, 0, 0.25]]}}, "values": {"formation_energy_eV_per_atom": -0.338, "energy_above_hull_meV_per_atom": 123, "cohesive_energy_eV_per_atom": 5.56, "band_gap_eV": 0.0, "states_at_fermi_level_per_eV_per_atom": 0.98, "unenhanced_sommerfeld_coefficient_mJ_per_K2_per_mol_of_atoms": 2.32, "density_g_per_cm3": 7.19, "volume_Å3_per_atom": 18.66, "magnetic_order": "antiferromagnetic", "kind_of_order_is_decided_in_this_method": false, "net_moment_μB_per_formula_unit": 0.0, "dimensions_of_bonding": 3, "is_polar": false, "nearest_neighbours_Å": {"Co–Co": 2.53, "Zr–Co": 2.59, "Zr–Ge": 2.87}, "neighbours": {"Zr1": "4 Co at 2.59 Å, 8 Zr at 3.18 Å and 2 Ge at 3.38 Å", "Zr2": "3 Co (1 at 2.76 and 2 at 2.79 Å), 2 Ge at 2.87 Å and 10 Zr at 3.02 to 3.53 Å", "Co": "1 Co at 2.53 Å and 8 Zr (2 at 2.59, 2 at 2.76 and 4 at 2.79 Å)", "Ge": "10 Zr (8 at 2.87 and 2 at 3.38 Å)"}, "lowest_mixture_of_other_formulas": [{"formula": "ZrCo", "space_group": "Pm-3m", "share_of_atoms": 0.5, "formation_energy_eV_per_atom": -0.318, "structure_is_from": "the Materials Project"}, {"formula": "Zr2Ge", "space_group": "I4/mcm", "share_of_atoms": 0.375, "formation_energy_eV_per_atom": -0.806, "structure_is_by_analogy": true}, {"formula": "Zr", "share_of_atoms": 0.125}], "energy_above_that_mixture_meV_per_atom": 123}, "notes_on_the_results": {"notes": ["The magnetic order is undecided, since the lowest states are too close to rank with confidence. DFT often gives a metal weak moments that the real one lacks, so this one's may not be real."]}, "run_times": {"relaxation_and_ground_state": ["The learned potential PET-OMat, first guess at the structure, which DFT may not use (16 atoms): 12 s on 4 vCPUs (AMD EPYC).", "r²SCAN single point, 6 runs (16 atoms): from 18 s (147 k-points, light settings) to 41 s (147 k-points, spin-polarised, light settings) on 4 vCPUs (Intel Xeon), summing to 2.7 min.", "r²SCAN single point, 9 runs (spin-polarised): from 11 s (16 atoms, 147 k-points, light settings) to 2.3 min (32 atoms, 144 k-points) on 16 vCPUs, summing to 9.2 min.", "r²SCAN relaxation, 3 runs (6 steps): from 8 s (16 atoms, 147 k-points) to 4.9 min (32 atoms, 64 k-points, spin-polarised) on 16 vCPUs, summing to 5.1 min.", "r²SCAN single point with band energies (32 atoms, 144 k-points, bands at 107 k-points, spin-polarised): 7.0 min on 16 vCPUs (Intel Xeon).", "Together these used 5.9 vCPU-hours."]}}